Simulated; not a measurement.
{"formula": "BaMnO2Se", "space_group": "Cmcm", "property": "Bader charges", "method": {"name": "r²SCAN, with Bader's analysis of the density", "program": "our DFT code", "known_error": "In our tests on over 100 crystals, our DFT code's and VASP's mean charges of an element differed by 0.01 e in the median, and by about 0.3 e at most, in perchlorates, where our DFT code's match a calculation with all the electrons."}, "notes": ["A Bader charge is not an oxidation state: in a salt it's usually smaller, and in an alloy it also counts how the atoms share the space.", "Our own script averages the atoms' charges, and gives any maximum of the density on a bond between two like atoms of a non-metal or metalloid to those atoms.", "The remaining notes are on the crystal's structure and ground state.", "r²SCAN can choose the wrong magnetic order, or give one to a crystal that really has none."], "caution": "The crystal's structure or ground state is in some doubt; see the notes after the results.", "structure": {"cell": {"a": 6.229, "b": 12.213, "c": 5.433}, "sites": [["Ba", "4c", 0, 0.1302, 0.25], ["Mn", "4c", 0, 0.5194, 0.25], ["O", "8e", 0.2977, 0, 0], ["Se", "4c", 0, 0.7141, 0.25]], "relaxed_in": "r²SCAN", "starting_structure": "a calculated one from the Alexandria database"}, "values": {"mean_charges_e": {"Ba": 1.56, "Mn": 1.71, "O": -1.17, "Se": -0.93}, "mean_basin_volumes_Å3": {"Ba": 26.0, "Mn": 9.1, "O": 15.5, "Se": 37.2}}, "ground_state": {"method": "r²SCAN", "program": "our DFT code", "energy_above_hull_meV_per_atom": 99, "magnetic_order": "antiferromagnetic"}, "notes_on_the_results": {"notes": ["The remaining notes are on the crystal's structure and ground state.", "The crystal's relaxation moved far from the starting structure.", "Without a U, the gap in r²SCAN of a compound with moments on an open d shell can be several times too narrow."]}, "run_times": {"this_property": ["Our DFT code, r²SCAN single point with Bader charges (20 atoms, 96 k-points, spin-polarised): 29 s on 16 vCPUs (AMD EPYC)."]}}